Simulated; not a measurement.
{"material": "amorphous SiO₂/largely crystalline HfO₂ with an oxide layer of Zr", "family": "dipole layers between amorphous silica and largely crystalline hafnia", "design": {"dopant": "Zr", "codopant": null, "share": 50}, "added_cations_1e14_per_cm2": {"Zr": 7.26}, "method": "Learned potentials made this structure. NEP89 quenched the two films, and PET-MAD relaxed them, and then, with every mass set to 25 u, melted the middle of the stack at 5000 K, held it at 3200 K for 4.5 ps, cooled it to 1400 K in 9 ps and then to 100 K, and relaxed it. r²SCAN at 500 eV (PAW, Γ point, dipole correction) then relaxed it for up to 12 steps, towards 0.12 eV/Å. Atoms tagged 0 stayed where the potentials put them, and those tagged 2 moved as one body. The undoped stacks' and crystalline oxides' values were calculated beforehand in the DFT code, with the same PAW files. A threshold shift is the vacuum step of a blank, which is the same stack with a layer of HfO₂, less this stack's.", "check_against_measurements": "This method missed its check: for six elements, differences between mean shifts were 0.32 V off, where 0.25 was allowed and predicting no change gives 0.44. That supports a large change's direction, and not its size. The other quantities are unchecked. No measured shift was compared for Zr.", "limits": "There is no silicon channel, gate metal or fixed charge, and the layer was put at the interface by hand. The potentials have no explicit long-range electrostatics. PET-MAD's energies favour large dipoles more than r²SCAN's do, so it probably exaggerates differences between layers. The slab's free faces can set its gap. The melt's height is fixed by an assumed volume for each oxide, which the added thickness mostly repeats.", "note": "This is one small glass. Its step scatters from glass to glass by 0.6 to 1.2 V, depending on the layer, so only the mean of many is a prediction. A state's shares are as the DFT code divides it among the atoms, and another division would give other shares.", "zero_of_the_shifts": "The blank only adds HfO₂ to HfO₂, which should shift nothing, yet its vacuum step lies 0.26 ± 0.05 V from that of the stack with no layer, for an unknown cause. So the zero of these shifts is unsure by about that much, and those from the blank were mostly more negative than the measured ones. This layer's mean shift is negative from the blank and positive from the stack with no layer, so the calculation doesn't show which way it moves a threshold.", "threshold_shift_of_all_cells_V": {"mean": -0.075, "standard_error": 0.065, "cells": 125, "mean_from_the_stack_with_no_layer": 0.199}, "r2SCAN": {"vacuum_step_hafnia_less_silica_eV": -0.943, "slab_gap_eV": 4.238, "highest_filled_state_shares": {"Si": 0.0, "O": 0.95, "Hf": 0.05, "Zr": 0.0}, "lowest_empty_state_shares": {"Si": 0.01, "O": 0.34, "Hf": 0.05, "Zr": 0.6}, "threshold_shift_V": -1.032, "largest_force_left_eV_per_angstrom": 0.107, "dopants": {"Zr": {"effective_coordination_number": 5.11, "oxygen_bond_angstrom": 2.068, "share_of_its_oxygens_on_Si": 0.36, "share_of_its_oxygens_on_Hf": 0.5}}, "Si_O_Si_bridges": 43, "oxygens_on_one_Si": 10, "O_O_bonds": 0}, "structure_from_the_learned_potentials": {"cell_angstrom": [10.5, 10.5, 29.0], "elements": "Si Si O O O Si O Si Si O O Si O O Si O O O O O O Si O O Si Si Si Si O O O Si O O O O Si O Si O O O O O Si O O O Si O O Si O Si O O Si O O O Si O Si O O O O O Si O Si O O O O Hf O Hf O Hf O O Hf O Hf Hf O O Hf O O O Hf O Hf O Hf O O O Hf O Hf O Hf Hf O Hf O O O O O O O O O O O O Hf O O O O Hf Hf O O Hf O O O Hf Hf Hf O Hf O O Hf O O O O O O O Zr Zr Zr O Zr O O Zr O O O O Zr O O Zr Zr O O O", "tags": "011011000100011110110110101111011001110111111100100100111010000011000100212111112222122221121212211111221112212111212121221212121222212221112211111111111111111111111111", "positions_angstrom": [[5.265, 9.789, 6.134], [7.617, 5.732, 9.245], [1.261, 5.743, 13.55], [4.364, 3.748, 6.539], [8.751, 5.241, 10.299], [1.39, 4.297, 12.708], [2.082, 4.79, 7.189], [4.171, 7.804, 8.147], [0.012, 1.104, 6.861], [3.349, 9.551, 11.701], [4.382, 6.175, 7.866], [0.307, 8.926, 5.869], [2.952, 1.602, 7.344], [8.338, 1.324, 12.534], [10.035, 8.687, 11.073], [8.298, 3.93, 12.639], [7.306, 6.78, 13.132], [5.263, 8.869, 7.511], [9.6, 2.771, 10.666], [8.944, 9.334, 12.077], [6.665, 4.502, 8.659], [3.861, 8.104, 11.316], [1.786, 2.935, 9.068], [0.81, 10.486, 5.972], [8.681, 10.428, 13.258], [8.231, 9.89, 6.106], [1.386, 7.173, 12.746], [6.267, 6.626, 11.904], [2.962, 4.036, 12.508], [0.784, 9.691, 10.839], [0.596, 0.721, 8.359], [5.574, 3.136, 14.843], [10.069, 0.016, 14.174], [3.448, 6.298, 5.498], [4.139, 8.991, 5.208], [5.311, 7.978, 12.084], [2.112, 0.006, 11.279], [7.047, 2.626, 10.59], [2.056, 1.378, 8.677], [2.778, 7.058, 11.898], [9.33, 8.292, 9.682], [1.347, 8.459, 13.729], [6.704, 6.6, 10.328], [5.223, 3.009, 13.237], [10.055, 4.275, 10.241], [1.901, 0.832, 12.626], [1.498, 8.148, 5.078], [10.365, 4.466, 8.666], [8.293, 2.651, 11.631], [6.758, 9.815, 5.447], [2.825, 8.132, 7.289], [5.967, 3.319, 9.602], [8.307, 6.558, 7.958], [2.994, 7.885, 5.681], [4.047, 7.967, 9.73], [2.722, 0.688, 9.942], [4.526, 4.007, 12.163], [8.932, 0.849, 6.498], [0.122, 7.327, 11.739], [9.318, 9.075, 5.18], [3.603, 5.219, 6.759], [0.397, 2.699, 6.75], [4.455, 2.186, 7.145], [5.073, 0.924, 6.308], [4.731, 3.678, 10.59], [0.747, 4.664, 11.252], [5.297, 2.321, 8.544], [10.45, 8.149, 7.288], [1.056, 3.74, 7.859], [5.252, 5.442, 12.294], [9.045, 8.014, 8.117], [8.076, 9.159, 7.539], [2.132, 5.745, 23.862], [1.492, 9.498, 16.063], [9.128, 5.745, 23.859], [9.051, 8.673, 18.47], [9.258, 7.107, 19.847], [3.817, 5.928, 19.722], [10.385, 5.0, 18.089], [7.415, 0.815, 19.831], [9.121, 2.935, 23.918], [2.127, 0.494, 23.868], [0.379, 1.786, 23.496], [0.383, 0.533, 21.913], [9.091, 3.377, 18.42], [9.134, 9.624, 22.399], [9.133, 0.496, 23.87], [0.378, 3.259, 22.11], [3.88, 7.034, 23.494], [7.358, 7.46, 18.239], [8.892, 9.529, 16.532], [5.63, 8.184, 23.922], [7.377, 6.041, 19.742], [5.625, 0.494, 23.855], [2.108, 8.411, 17.738], [7.388, 0.527, 21.912], [2.131, 4.372, 22.391], [9.138, 4.522, 20.233], [1.97, 7.107, 19.352], [4.229, 1.921, 17.975], [5.66, 3.294, 18.621], [5.572, 9.85, 20.164], [9.125, 4.37, 22.393], [7.366, 5.781, 21.912], [0.409, 5.874, 19.843], [3.842, 0.638, 19.676], [8.61, 1.669, 15.548], [5.623, 4.374, 22.395], [2.132, 2.936, 23.919], [9.044, 9.869, 20.229], [2.13, 8.187, 23.92], [0.48, 9.61, 18.512], [3.716, 9.66, 18.259], [9.286, 1.858, 19.731], [7.384, 8.505, 22.11], [2.195, 10.041, 20.382], [5.625, 5.742, 23.873], [7.28, 10.035, 18.313], [3.868, 0.525, 21.907], [2.009, 1.757, 19.11], [5.631, 9.616, 22.391], [5.622, 2.935, 23.919], [4.09, 7.157, 17.866], [3.881, 8.501, 22.102], [5.654, 1.896, 20.065], [3.875, 1.785, 23.488], [2.435, 2.619, 17.216], [3.877, 3.249, 22.094], [7.344, 2.079, 18.042], [7.379, 7.034, 23.496], [0.383, 8.505, 22.1], [0.384, 5.782, 21.907], [7.372, 3.255, 22.1], [0.505, 0.579, 19.808], [0.383, 7.038, 23.49], [2.132, 9.622, 22.393], [3.884, 5.778, 21.91], [5.596, 8.578, 18.453], [2.125, 4.73, 20.287], [5.549, 7.101, 19.943], [7.376, 1.788, 23.49], [9.135, 8.184, 23.922], [5.588, 4.594, 20.237], [4.348, 3.777, 15.697], [4.123, 9.646, 14.348], [2.006, 1.549, 15.565], [7.45, 9.872, 14.199], [5.956, 9.156, 16.374], [0.375, 5.717, 16.244], [10.238, 8.688, 15.374], [5.699, 8.502, 14.532], [0.607, 3.186, 13.529], [3.779, 5.704, 16.32], [5.894, 1.68, 15.452], [0.187, 2.476, 17.296], [2.325, 10.337, 14.347], [7.351, 4.586, 18.304], [4.95, 6.774, 15.104], [9.557, 6.799, 14.915], [2.13, 6.918, 16.22], [10.407, 2.293, 15.235], [4.047, 4.604, 18.17], [10.461, 7.551, 17.268], [7.251, 0.458, 16.3], [8.254, 5.164, 14.154], [9.618, 4.257, 15.471], [1.968, 4.398, 16.371], [6.78, 4.248, 15.009]]}, "structure_after_r2SCAN": {"cell_angstrom": [10.5, 10.5, 29.0], "elements": "Si Si O O O Si O Si Si O O Si O O Si O O O O O O Si O O Si Si Si Si O O O Si O O O O Si O Si O O O O O Si O O O Si O O Si O Si O O Si O O O Si O Si O O O O O Si O Si O O O O Hf O Hf O Hf O O Hf O Hf Hf O O Hf O O O Hf O Hf O Hf O O O Hf O Hf O Hf Hf O Hf O O O O O O O O O O O O Hf O O O O Hf Hf O O Hf O O O Hf Hf Hf O Hf O O Hf O O O O O O O Zr Zr Zr O Zr O O Zr O O O O Zr O O Zr Zr O O O", "tags": "011011000100011110110110101111011001110111111100100100111010000011000100212111112222122221121212211111221112212111212121221212121222212221112211111111111111111111111111", "positions_angstrom": [[5.265, 9.789, 6.134], [7.599, 5.746, 9.228], [1.256, 5.771, 13.52], [4.364, 3.748, 6.539], [8.726, 5.266, 10.29], [1.376, 4.336, 12.654], [2.082, 4.79, 7.189], [4.171, 7.804, 8.147], [0.012, 1.104, 6.861], [3.299, 9.554, 11.718], [4.382, 6.175, 7.866], [0.307, 8.926, 5.869], [2.952, 1.602, 7.344], [8.306, 1.334, 12.458], [10.042, 8.69, 11.038], [8.255, 3.95, 12.62], [7.305, 6.817, 13.062], [5.263, 8.869, 7.511], [9.568, 2.804, 10.644], [8.962, 9.346, 12.034], [6.665, 4.502, 8.659], [3.837, 8.123, 11.302], [1.788, 2.932, 9.067], [0.81, 10.486, 5.972], [8.692, 10.462, 13.185], [8.231, 9.89, 6.106], [1.38, 7.192, 12.695], [6.252, 6.657, 11.855], [2.944, 4.074, 12.454], [0.79, 9.68, 10.766], [0.596, 0.721, 8.359], [5.524, 3.154, 14.748], [10.082, 0.085, 14.081], [3.448, 6.298, 5.498], [4.139, 8.991, 5.208], [5.295, 8.006, 12.044], [2.092, 0.016, 11.228], [7.001, 2.648, 10.589], [2.056, 1.378, 8.677], [2.771, 7.048, 11.852], [9.306, 8.292, 9.673], [1.35, 8.496, 13.64], [6.675, 6.635, 10.276], [5.205, 3.028, 13.137], [10.028, 4.303, 10.229], [1.857, 0.891, 12.533], [1.498, 8.148, 5.078], [10.365, 4.466, 8.666], [8.26, 2.683, 11.604], [6.758, 9.815, 5.447], [2.825, 8.132, 7.289], [5.947, 3.337, 9.586], [8.307, 6.558, 7.958], [2.994, 7.885, 5.681], [4.026, 8.007, 9.717], [2.757, 0.667, 9.906], [4.502, 4.048, 12.094], [8.932, 0.849, 6.498], [0.119, 7.324, 11.688], [9.318, 9.075, 5.18], [3.603, 5.219, 6.759], [0.397, 2.699, 6.75], [4.455, 2.186, 7.145], [5.073, 0.924, 6.308], [4.689, 3.738, 10.52], [0.732, 4.713, 11.209], [5.297, 2.321, 8.544], [10.45, 8.149, 7.288], [1.056, 3.74, 7.859], [5.242, 5.473, 12.243], [9.045, 8.014, 8.117], [8.076, 9.159, 7.539], [2.15, 5.878, 23.679], [1.495, 9.57, 15.929], [9.146, 5.878, 23.676], [9.074, 8.777, 18.331], [9.29, 7.212, 19.681], [3.836, 6.033, 19.549], [10.429, 5.079, 17.926], [7.445, 0.941, 19.662], [9.139, 3.068, 23.735], [2.145, 0.627, 23.685], [0.397, 1.919, 23.313], [0.401, 0.666, 21.729], [9.114, 3.485, 18.226], [9.152, 9.757, 22.216], [9.151, 0.629, 23.687], [0.396, 3.392, 21.927], [3.898, 7.167, 23.311], [7.385, 7.556, 18.085], [8.905, 9.612, 16.403], [5.647, 8.317, 23.738], [7.404, 6.135, 19.566], [5.643, 0.627, 23.672], [2.144, 8.508, 17.592], [7.406, 0.66, 21.729], [2.149, 4.505, 22.208], [9.148, 4.634, 20.046], [1.988, 7.218, 19.2], [4.278, 2.007, 17.812], [5.689, 3.392, 18.456], [5.585, 9.969, 19.996], [9.143, 4.503, 22.209], [7.384, 5.914, 21.729], [0.436, 5.978, 19.667], [3.864, 0.751, 19.501], [8.588, 1.733, 15.408], [5.641, 4.507, 22.212], [2.15, 3.07, 23.736], [9.074, 9.997, 20.057], [2.148, 8.32, 23.737], [0.504, 9.704, 18.352], [3.738, 9.758, 18.09], [9.316, 1.977, 19.534], [7.402, 8.638, 21.926], [2.216, 10.162, 20.199], [5.643, 5.875, 23.69], [7.296, 10.125, 18.179], [3.886, 0.658, 21.724], [2.054, 1.861, 18.915], [5.648, 9.749, 22.208], [5.64, 3.068, 23.736], [4.1, 7.247, 17.71], [3.899, 8.634, 21.918], [5.687, 2.021, 19.908], [3.893, 1.918, 23.305], [2.511, 2.71, 17.016], [3.895, 3.382, 21.91], [7.361, 2.174, 17.871], [7.397, 7.167, 23.313], [0.401, 8.638, 21.916], [0.402, 5.915, 21.724], [7.39, 3.388, 21.917], [0.539, 0.7, 19.619], [0.401, 7.171, 23.307], [2.149, 9.756, 22.21], [3.902, 5.911, 21.727], [5.613, 8.67, 18.312], [2.149, 4.842, 20.108], [5.57, 7.209, 19.784], [7.393, 1.921, 23.307], [9.153, 8.317, 23.739], [5.614, 4.714, 20.053], [4.263, 3.764, 15.578], [4.151, 9.69, 14.278], [2.033, 1.603, 15.414], [7.462, 9.902, 14.109], [5.986, 9.21, 16.257], [0.395, 5.79, 16.081], [10.236, 8.744, 15.259], [5.732, 8.554, 14.426], [0.568, 3.226, 13.44], [3.773, 5.778, 16.17], [5.86, 1.697, 15.331], [0.221, 2.537, 17.14], [2.358, 10.387, 14.242], [7.375, 4.69, 18.122], [4.984, 6.814, 14.979], [9.544, 6.857, 14.785], [2.146, 7.002, 16.072], [10.402, 2.31, 15.126], [4.063, 4.692, 18.002], [10.479, 7.631, 17.107], [7.25, 0.528, 16.193], [8.206, 5.194, 14.127], [9.581, 4.303, 15.412], [1.968, 4.482, 16.205], [6.706, 4.279, 14.961]]}, "run_times": ["melt and quench of 2 cells with the learned potential PET-MAD, 64 runs (168 atoms): 2,068 to 5,684 s each on 4 vCPUs (AMD EPYC, Intel Xeon).", "r²SCAN relaxation, 127 runs (168 atoms): 86 to 1,013 s each on 16 vCPUs (AMD EPYC, Intel Xeon).", "HSE06 single point, 4 runs (168 atoms): 453 to 601 s each on 16 vCPUs (AMD EPYC)."]}